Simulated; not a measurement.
{"formula": "CrPt5", "space_group": "P-62m", "property": "Bader charges", "method": {"name": "r²SCAN, with Bader's analysis of the density", "program": "our DFT code", "known_error": "In our tests on over 100 crystals, our DFT code's and VASP's mean charges of an element differed by 0.01 e in the median, and by about 0.3 e at most, in perchlorates, where our DFT code's match a calculation with all the electrons."}, "notes": ["Sites are numbered by element in the order of the structure's list, and are given only where an element's atoms differ by 0.05 e or more.", "A Bader charge is not an oxidation state: in a salt it's usually smaller, and in an alloy it also counts how the atoms share the space.", "Our own script averages the atoms' charges, and gives any maximum of the density on a bond between two like atoms of a non-metal or metalloid to those atoms.", "Electrons between the atoms, as in an electride, count as an atom's unless the density has a maximum there.", "The values leave out spin–orbit coupling.", "The remaining notes are on the crystal's structure and ground state.", "r²SCAN puts the magnetic metals Cr, Fe and Co too low in energy beside many of their compounds, so one that has been made can seem unstable, most of all where that element is among its competing phases.", "r²SCAN can give a metal moments that are too large, or that the real one lacks, and can choose the wrong order."], "values": {"mean_charges_e": {"Cr": 1.19, "Pt": -0.24}, "charges_of_unlike_sites_e": {"Pt1": -0.31, "Pt2": -0.19}, "mean_basin_volumes_Å3": {"Cr": 9.7, "Pt": 16.2}}, "structure": {"cell": {"a": 4.755, "c": 4.631}, "sites": [["Cr", "1a", 0, 0, 0], ["Pt", "2c", "1/3", "2/3", 0], ["Pt", "3g", 0.3345, 0, 0.5]], "relaxed_in": "r²SCAN", "starting_structure": "a calculated one from the Alexandria database"}, "ground_state": {"method": "r²SCAN", "program": "our DFT code", "energy_above_hull_meV_per_atom": 91, "magnetic_order": "antiferromagnetic"}, "notes_on_the_results": {"notes": ["The remaining notes are on the crystal's structure and ground state.", "The crystal lies 91 meV per atom above another structure of this formula, one from Alexandria in space group Cmmm."]}, "run_times": {"this_property": ["Our DFT code, r²SCAN single point with Bader charges (12 atoms, 726 k-points, spin-polarised): 30 s on 16 vCPUs (Intel Xeon)."]}}